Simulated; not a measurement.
{"series": "cyclo[C(CH2)CHCHCHCH]* → cyclo[C(CH2)CCHCHCH]* + H*, on the clean faces of conductors", "what_changes": "the face", "about": "These values are gathered from the members' own records, and the series may have further members that aren't given here. A pair of members is compared in the methods that have both. The methods disagree on it if two put it in opposite orders, each by more than any stated margin, and it's otherwise too close to tell if one is within that margin. Signs are counted likewise. A percentage is null where the mean size is within the margin. Agreement between methods doesn't show that they're right.", "quantities": [{"quantity": "the reaction's energy, in eV", "methods_and_checks": ["Plane-wave PAW DFT. rev-vdW-DF2 made the structures and vibrations, from starts that learned potentials proposed, and r²SCAN+rVV10, optB88-vdW and RPBE are single points on those structures. optB88-vdW is close kin to rev-vdW-DF2, so their agreement shows little, and RPBE has no dispersion, so it binds large fragments too weakly. A star marks what is adsorbed. Each fragment is alone in its cell on a clean face, where a film that grows is crowded and rough. Energies are electronic, with no zero-point energy unless they say so. Against 9 binding energies of H, O and small molecules on Ru, Rh and Ir, derived from measurements, the mean absolute error was 0.33 eV (29% of the mean size) in rev-vdW-DF2, 0.49 (43%) in r²SCAN+rVV10, 0.33 (29%) in optB88-vdW and 0.29 (25%) in RPBE. In rev-vdW-DF2, all of them were too strong. RPBE's error is mostly that of NH₃ and two alkanes, which it binds too weakly or not at all. In rev-vdW-DF2, 7 differences between them of over 0.2 eV (0.61 on average) were 25% off, and 100% had the right sign. So rev-vdW-DF2 missed our pass mark (0.2 eV and 25%, with differences under 50% off and 85% right in sign). Trends between faces are barely tested. No measured case had a halogen, a precursor or a large ligand, or was on Mo or a compound."], "members": [{"member": "Al₃Sc(111)", "rev-vdW-DF2": 0.09, "r²SCAN+rVV10": 0.01, "optB88-vdW": 0.07, "RPBE": 0.25}, {"member": "D0₂₃-ZrAl₃(110)", "rev-vdW-DF2": 0.35, "r²SCAN+rVV10": 0.38, "optB88-vdW": 0.3, "RPBE": 0.57}, {"member": "Pt(111)", "rev-vdW-DF2": 0.83, "r²SCAN+rVV10": 0.72, "optB88-vdW": 0.95, "RPBE": 0.94}, {"member": "PtSi(011)", "rev-vdW-DF2": 0.45, "r²SCAN+rVV10": 0.41, "optB88-vdW": 0.43, "RPBE": 0.33}, {"member": "ScSi(010)", "rev-vdW-DF2": 0.52, "r²SCAN+rVV10": 0.55, "optB88-vdW": 0.49, "RPBE": 0.64}, {"member": "ZrSi₂(021)", "rev-vdW-DF2": -0.52, "r²SCAN+rVV10": -0.5, "optB88-vdW": -0.47, "RPBE": -0.25}], "agreement": {"margin": 0.05, "all methods but RPBE": {"on_each_member's_sign": {"agree": 5, "disagree": 0, "too_close_to_tell": 1}, "on_each_pair's_order": {"agree": 14, "disagree": 0, "too_close_to_tell": 1}}, "all methods": {"on_each_member's_sign": {"agree": 5, "disagree": 0, "too_close_to_tell": 1}, "on_each_pair's_order": {"agree": 14, "disagree": 1}}, "r²SCAN+rVV10 against rev-vdW-DF2": {"on_each_member's_sign": {"agree": 5, "disagree": 0, "too_close_to_tell": 1}, "on_each_pair's_order": {"agree": 14, "disagree": 0, "too_close_to_tell": 1}, "mean_difference": -0.025, "mean_absolute_difference_as_percent_of_the_mean_size": 11.2, "mean_absolute_difference_in_changes_between_members_as_percent_of_their_mean_size": 13.4}, "optB88-vdW against rev-vdW-DF2": {"on_each_member's_sign": {"agree": 6, "disagree": 0}, "on_each_pair's_order": {"agree": 15, "disagree": 0}, "mean_difference": 0.00833, "mean_absolute_difference_as_percent_of_the_mean_size": 10.5, "mean_absolute_difference_in_changes_between_members_as_percent_of_their_mean_size": 13.4}, "RPBE against rev-vdW-DF2": {"on_each_member's_sign": {"agree": 6, "disagree": 0}, "on_each_pair's_order": {"agree": 14, "disagree": 1}, "mean_difference": 0.127, "mean_absolute_difference_as_percent_of_the_mean_size": 36.2, "mean_absolute_difference_in_changes_between_members_as_percent_of_their_mean_size": 28.5}}}, {"quantity": "the barrier, as the rise from the reactants to the highest of them, the top and the products, in eV", "methods_and_checks": ["Plane-wave PAW DFT. rev-vdW-DF2 made the structures and vibrations, from starts that learned potentials proposed, and r²SCAN+rVV10, optB88-vdW and RPBE are single points on those structures. optB88-vdW is close kin to rev-vdW-DF2, so their agreement shows little, and RPBE has no dispersion, so it binds large fragments too weakly. A star marks what is adsorbed. Each fragment is alone in its cell on a clean face, where a film that grows is crowded and rough. Energies are electronic, with no zero-point energy unless they say so. Against 15 barriers of small molecules on Ru, Rh, Ir and NiAl, derived from measurements (three are those of functionals that match molecular beams, one of them RPBE), the mean absolute error was 0.41 eV (46% of the mean size) in rev-vdW-DF2, 0.50 (55%) in r²SCAN+rVV10, 0.35 (39%) in optB88-vdW and 0.16 (18%) in RPBE. On average rev-vdW-DF2 put the 7 from the gas 0.56 eV (77%) too low, the 5 splittings on the surface 0.29 eV (31%) too low and the 3 recombinations 0.28 eV (22%) too high. In rev-vdW-DF2, 29 differences between them of over 0.2 eV (0.87 on average) were 58% off, and 86% had the right sign. So rev-vdW-DF2 missed our pass mark (0.2 eV and 25%, with differences under 50% off and 85% right in sign). RPBE met it. Trends between faces are barely tested. No measured case had a halogen, a precursor or a large ligand, or was on Mo or a silicide."], "members": [{"member": "Al₃Sc(111)", "rev-vdW-DF2": 1.52, "r²SCAN+rVV10": 1.52, "optB88-vdW": 1.56, "RPBE": 1.63}, {"member": "D0₂₃-ZrAl₃(110)", "rev-vdW-DF2": 1.28, "r²SCAN+rVV10": 1.28, "optB88-vdW": 1.35, "RPBE": 1.43}, {"member": "Pt(111)", "rev-vdW-DF2": 1.46, "r²SCAN+rVV10": 1.42, "optB88-vdW": 1.58, "RPBE": 1.59}, {"member": "PtSi(011)", "note": "On the lowest proposed path DFT couldn't converge this step's saddle, so the barrier is only an estimate, which may be too high or too low.", "rev-vdW-DF2": 1.58, "r²SCAN+rVV10": 1.71, "optB88-vdW": 1.59, "RPBE": 1.34}, {"member": "ScSi(010)", "rev-vdW-DF2": 1.55, "r²SCAN+rVV10": 1.67, "optB88-vdW": 1.62, "RPBE": 1.77}, {"member": "ZrSi₂(021)", "rev-vdW-DF2": 0.78, "r²SCAN+rVV10": 0.87, "optB88-vdW": 0.81, "RPBE": 0.8}], "agreement": {"margin": 0.05, "all methods but RPBE": {"on_each_member's_sign": {"agree": 6, "disagree": 0}, "on_each_pair's_order": {"agree": 9, "disagree": 0, "too_close_to_tell": 6}}, "all methods": {"on_each_member's_sign": {"agree": 6, "disagree": 0}, "on_each_pair's_order": {"agree": 8, "disagree": 3, "too_close_to_tell": 4}}, "r²SCAN+rVV10 against rev-vdW-DF2": {"on_each_member's_sign": {"agree": 6, "disagree": 0}, "on_each_pair's_order": {"agree": 13, "disagree": 0, "too_close_to_tell": 2}, "mean_difference": 0.05, "mean_absolute_difference_as_percent_of_the_mean_size": 4.7, "mean_absolute_difference_in_changes_between_members_as_percent_of_their_mean_size": 26.7}, "optB88-vdW against rev-vdW-DF2": {"on_each_member's_sign": {"agree": 6, "disagree": 0}, "on_each_pair's_order": {"agree": 9, "disagree": 0, "too_close_to_tell": 6}, "mean_difference": 0.0567, "mean_absolute_difference_as_percent_of_the_mean_size": 4.2, "mean_absolute_difference_in_changes_between_members_as_percent_of_their_mean_size": 14.4}, "RPBE against rev-vdW-DF2": {"on_each_member's_sign": {"agree": 6, "disagree": 0}, "on_each_pair's_order": {"agree": 9, "disagree": 3, "too_close_to_tell": 3}, "mean_difference": 0.065, "mean_absolute_difference_as_percent_of_the_mean_size": 10.6, "mean_absolute_difference_in_changes_between_members_as_percent_of_their_mean_size": 55.6}}}]}